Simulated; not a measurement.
{"formula": "Sc2Ir2Ga3Ge", "space_group": "Cm", "property": "Bader charges", "method": {"name": "r²SCAN, with Bader's analysis of the density", "program": "our DFT code", "known_error": "In our tests on over 100 crystals, our DFT code's and VASP's mean charges of an element differed by 0.01 e in the median, and by about 0.3 e at most, in perchlorates, where our DFT code's match a calculation with all the electrons."}, "notes": ["Sites are numbered by element in the order of the structure's list, and are given only where an element's atoms differ by 0.05 e or more.", "A Bader charge is not an oxidation state: in a salt it's usually smaller, and in an alloy it also counts how the atoms share the space.", "Our own script averages the atoms' charges, and gives any maximum of the density on a bond between two like atoms of a non-metal or metalloid to those atoms.", "Electrons between the atoms, as in an electride, count as an atom's unless the density has a maximum there.", "The values leave out spin–orbit coupling."], "structure": {"cell": {"a": 9.737, "b": 4.179, "c": 6.551, "beta": 90.42}, "sites": [["Sc", "2a", 0, 0, 0], ["Sc", "2a", 0.1665, 0, 0.5003], ["Ir", "2a", 0.2859, 0, 0.9987], ["Ir", "2a", 0.8794, 0, 0.5099], ["Ga", "2a", 0.4503, 0, 0.3003], ["Ga", "2a", 0.7105, 0, 0.8036], ["Ga", "2a", 0.7163, 0, 0.2051], ["Ge", "2a", 0.4491, 0, 0.7044]], "relaxed_in": "r²SCAN", "starting_structure": "a calculated one from the Open Quantum Materials Database"}, "values": {"mean_charges_e": {"Sc": 1.63, "Ir": -1.67, "Ga": 0.09, "Ge": -0.18}, "charges_of_unlike_sites_e": {"Ir1": -1.7, "Ir2": -1.64, "Ga1": 0.07, "Ga2": 0.15, "Ga3": 0.06}, "mean_basin_volumes_Å3": {"Sc": 11.1, "Ir": 23.6, "Ga": 15.5, "Ge": 17.2}}, "ground_state": {"method": "r²SCAN", "program": "our DFT code", "energy_above_hull_meV_per_atom": 44, "magnetic_order": "none"}, "run_times": {"this_property": ["Our DFT code, r²SCAN single point with Bader charges (8 atoms, 750 k-points): 25 s on 16 vCPUs (AMD EPYC)."]}}